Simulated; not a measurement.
{"formula": "In6GaSn5", "space_group": "Immm", "property": "optical response and colour of a metal", "method": {"name": "r²SCAN", "program": "dft", "known_error": "In our tests on 21 metals, its reflectance near 633 nm missed the measured one by 4 percentage points in the median, but by 19 to 28 in copper, TiN and AuAl₂, and in an earlier test by 38 in VN."}, "notes": ["The spectrum is that of independent particles, without local fields or spin–orbit coupling. The free electrons' damping isn't calculated, but taken as 0.1 eV. The transitions between bands are smeared by 0.1 eV, and their lifetimes, which would smooth peaks and dips, are left out.", "A reflectance is a flat surface's at normal incidence, and the colour is that of its mirror reflection in daylight. They and ε are means over polarisations. The film is free-standing and has that mean ε, and the sunlight is AM1.5G. The sphere is far smaller than the wavelength, and a value for a range is a mean over photon energy.", "The lowest plasmon is taken as the first energy at which ε₁ rises through zero with an ε₂ under 2, or under 5 if that zero is sharp. The strongest peak of energy loss can lie far higher. Over 8 eV ε₁ often grazes zero, so the plasmon can be many eV wide, and another zero could have counted. Its energy hasn't been tested against measurement.", "The remaining notes are on the crystal's structure and ground state.", "r²SCAN puts grey tin, the reference for Sn, about 0.1 eV per atom too far below white tin, the metal (against the real difference in Mehl et al., arXiv:2010.07168). So a metal's formation energy can be about 0.1 eV too high for each Sn atom, as our fit to measured intermetallics also finds, with a wide scatter. That changes its energy above the hull only where elemental Sn is a competing phase."], "caution": "The crystal's structure or ground state is in some doubt; see the notes after the results.", "values": {"unscreened_plasma_energy_of_free_electrons_eV": 6.02, "least_unscreened_plasma_energy_over_polarisations_eV": 5.51, "polarisation_of_plasmon_and_onset": "along a", "lowest_plasmon_eV": 12.12, "interband_onset_eV": null, "reflectance_percent": {"450 nm": 85, "550 nm": 85, "633 nm": 86, "650 nm": 86}, "permittivity_at_633_nm": {"ε1": -38, "ε2": 23}, "interband_ε2": {"0.5 eV": 210, "0.75 eV": 166, "1 eV": 109, "1.25 eV": 68, "1.5 eV": 45, "2 eV": 21, "3 eV": 7.6, "5 eV": 1.7}, "plasmonic_quality_−ε1/ε2_at_633_nm": 1.7, "colour_CIELAB": {"L*": 94, "a*": 0, "b*": 0, "C*": 0}, "sunlight_absorbed_by_an_opaque_piece_percent": 14, "daylight_through_a_10_nm_film_percent": 12, "width_of_hyperbolic_range_eV": 0.0, "absorption_of_a_small_sphere_in_water_um2_per_um3": {"400 to 700 nm": 5.1, "700 to 1350 nm": 1.2}, "mean_interband_ε2_from_800_to_2500_nm": 114}, "structure": {"cell": {"a": 4.418, "b": 8.6, "c": 16.888}, "sites": [["In", "4g", 0, 0.2178, 0], ["In", "8l", 0, 0.2942, 0.3503], ["Ga", "2b", 0, 0.5, 0.5], ["Sn", "2c", 0.5, 0.5, 0], ["Sn", "4i", 0, 0, 0.2349], ["Sn", "4j", 0.5, 0, 0.366]], "relaxed_in": "r²SCAN", "starting_structure": "a calculated one from the Alexandria database"}, "ground_state": {"method": "r²SCAN", "program": "dft", "energy_above_hull_meV_per_atom": 94, "magnetic_order": "none"}, "notes_on_the_results": {"notes": ["The free electrons' plasma energy is 6.02 eV (6.8 along a, 5.5 along b and 5.6 along c). The plasmon is given for light polarised along a, where the crystal conducts best. With the transitions between bands, the lowest plasmon lies at 12.12 eV, where that polarisation's ε₁ rises through zero and ε₂, with the free electrons' part, is 0.14.", "For light polarised along a, the ε₂ of the transitions between bands is already over 1 at 0.3 eV, the lowest energy that is looked at, so no onset is given. A clear window, in which it stays under 1 just above the plasmon, is looked for only where the plasmon lies under 5 eV.", "The absorption of a small sphere of it in water has no strong, clear peak between 0.5 and 5 eV, but rises to 78 μm² per μm³ by 5 eV. The sphere's plasmon needs ε₁ near −3.5 and a small ε₂.", "The remaining notes are on the crystal's structure and ground state.", "The crystal's relaxation moved far from the starting structure."]}, "run_times": {"this_property": ["r²SCAN single point with independent-particle optics (12 atoms, 192 k-points, 96-point k-mesh for the optics, 172 bands, k·p interpolation between the k-points): 2.8 min on 4 vCPUs (AMD EPYC)."]}}